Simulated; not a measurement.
{"formula": "ZnAs2", "space_group": "P2_1/c", "property": "an insulator's quasiparticle gap, as photoemission measures it", "method": {"name": "G₀W₀, starting from the crystal as relaxed in r²SCAN", "program": "dft", "settings": {"start": "PBE"}, "as_run": ["G₀W₀ from PBE, by the DFT code, on the structure that r²SCAN relaxed in the DFT code, with the screening's full dependence on frequency and without spin–orbit coupling or phonons."], "by_quantity": ["band gap, least direct gap: G₀W₀ from PBE"], "in_general": "One step of many-body perturbation theory corrects a starting functional's band edges for screened exchange and correlation. Excitons, phonons and spin–orbit coupling, which usually lower absorption edges, are left out. Started from r²SCAN it averaged 0.1 eV above 24 simple solids' measured gaps, and started from HSE06 0.3, scattering by 0.2. From r²SCAN, shallow filled d levels left gaps too narrow, by 1.4 eV in CuCl and 0.5 in ZnO, probably partly because our basis is incomplete. The DFT code calculates the quasiparticle levels. Our own scripts extrapolate them in plane waves and k-points, interpolate the corrections onto the crystal's denser bands, and for heavy atoms may estimate spin–orbit coupling from its effect in r²SCAN.", "caveats": ["One step of GW depends on its start. From PBE it usually leaves gaps too narrow, most with shallow filled d levels, or where it more than doubles PBE's gap."]}, "notes": ["G₀W₀ from PBE, by the DFT code, on the structure that r²SCAN relaxed in the DFT code, with the screening's full dependence on frequency and without spin–orbit coupling or phonons."], "caution": "Some of these results are doubtful; see the notes after them.", "structure": {"cell": {"a": 9.274, "b": 7.69, "c": 8.015, "beta": 102.48}, "sites": [["Zn", "4e", 0.0817, 0.2493, 0.3946], ["Zn", "4e", 0.3888, 0.6002, 0.2232], ["As", "4e", 0.067, 0.7442, 0.8924], ["As", "4e", 0.2377, 0.5127, 0.4329], ["As", "4e", 0.2434, 0.5082, 0.9364], ["As", "4e", 0.3852, 0.5759, 0.7194]], "relaxed_in": "r²SCAN", "starting_structure": "a measured one from the Crystallography Open Database"}, "values": {"band_gap_by_G₀W₀_from_PBE_in_eV": 0.8, "least_direct_gap_by_G₀W₀_from_PBE_in_eV": 0.8, "excess_of_the_least_direct_gap_over_the_band_gap_by_G₀W₀_from_PBE_in_eV": 0}, "notes_on_the_results": {"notes": ["Band gap by G₀W₀: 0.80 eV, direct, at Γ.", "In PBE, G₀W₀'s two edge states lie 0.28 eV apart. With bare exact exchange in place of PBE's exchange and correlation they would lie 5.2 eV apart, so screening takes back 4.4 eV. The quasiparticles' weights Z are 0.71 at the top and 0.72 at the bottom.", "Convergence: 12 k-points, with the screening and the empty bands cut off at 100 eV, give an unconverged 0.74 eV. Extrapolating the mesh, from 6 and 12 points, changes that by +0.06 eV. Extrapolating the basis, by runs with harder PAW files and cutoffs of up to 260 eV on a coarser mesh, and by a remainder that is fitted to higher cutoffs in small cells, changes it by −0.01 eV. The numerical error is about ±0.07 eV, mostly from the k-mesh.", "So narrow a gap in PBE screens too strongly, and one step of GW from it is unreliable. Spin–orbit coupling changes r²SCAN's gap by under 0.02 eV."], "on_the_method": {"caveats": ["So narrow a gap in PBE screens too strongly, and one step of GW from it is unreliable.", "The numerical error is about ±0.07 eV, mostly from the k-mesh."], "uncertainty_of_the_calculation": {"band gap": "0.07 eV"}}}, "run_times": {"this_calculation": ["G₀W₀@PBE quasiparticle energies with their ground state, 2 runs (24 atoms): 2.4 min (1 k-point, 2,886 bands, 165 eV screening cutoff) and 6.5 min (6 k-points, 1,435 bands, 100 eV screening cutoff) on 16 vCPUs (AMD EPYC).", "G₀W₀@PBE quasiparticle energies with their ground state, 2 runs (24 atoms): 6.2 min (12 k-points, 1,435 bands, 100 eV screening cutoff) and 11 min (1 k-point, 5,513 bands, 260 eV screening cutoff) on 60 vCPUs.", "G₀W₀@PBE quasiparticle energies with their ground state, 2 runs (24 atoms, 1 k-point): 74 s (1,435 bands, 100 eV screening cutoff) and 2.5 min (1,563 bands, 105 eV screening cutoff) on 4 vCPUs (AMD EPYC).", "r²SCAN single point with band energies (24 atoms, 40 k-points, bands at 6 k-points): 16 s on 16 vCPUs (AMD EPYC).", "r²SCAN+SOC single point with band energies (24 atoms, 30 k-points, with a search for the band edges over many further k-points): 36 s on 16 vCPUs (AMD EPYC).", "Together these used 20 vCPU-hours."]}}